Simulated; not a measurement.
{"formula": "C12H14Cl2N6O4", "space_group": "P-1", "property": "spin–orbit splittings at the band edges", "method": {"name": "r²SCAN with spin–orbit coupling", "program": "dft", "known_error": "In our tests on 11 semiconductors with no atom heavier than tellurium, r²SCAN's split-off energies were typically 5% under the measured ones (in Carrier and Wei, arXiv:cond-mat/0403409), while its gaps are usually too narrow, and its spin splittings have had only one test against measurement (Sakano et al., arXiv:1205.3005)."}, "notes": ["The bands, and so the gap, were made self-consistent with spin–orbit coupling, with no atom moved.", "The crystal has an inversion, which with time reversal keeps every level twofold, so no band's spins are split.", "Coordinates of k are in the reciprocal axes of the conventional cell.", "The remaining notes are on the crystal's structure and ground state.", "In a crystal of molecules, the gap in r²SCAN+rVV10 was typically 35 to 45% narrower than by G₀W₀ in our tests."], "structure": {"cell": {"a": 8.7, "b": 9.685, "c": 10.837, "alpha": 107.14, "beta": 106.36, "gamma": 107.22}, "sites": [["C", "2i", 0.0118, 0.3124, 0.4516], ["C", "2i", 0.0588, 0.8237, 0.2924], ["C", "2i", 0.0863, 0.8577, 0.4334], ["C", "2i", 0.1443, 0.4954, 0.3522], ["C", "2i", 0.1755, 0.9207, 0.2574], ["C", "2i", 0.2115, 0.434, 0.2428], ["C", "2i", 0.2353, 0.9906, 0.5408], ["C", "2i", 0.3227, 0.0529, 0.3639], ["C", "2i", 0.3328, 0.1669, 0.7878], ["C", "2i", 0.3529, 0.0866, 0.5042], ["C", "2i", 0.3396, 0.6449, 0.8818], ["C", "2i", 0.4661, 0.3148, 0.0517], ["H", "2i", 0.0057, 0.4694, 0.3032], ["H", "2i", 0.0554, 0.2807, 0.7895], ["H", "2i", 0.1723, 0.2771, 0.6061], ["H", "2i", 0.1532, 0.8925, 0.1478], ["H", "2i", 0.1939, 0.4889, 0.1688], ["H", "2i", 0.2213, 0.6234, 0.411], ["H", "2i", 0.2464, 0.9261, 0.7083], ["H", "2i", 0.2788, 0.5373, 0.7851], ["H", "2i", 0.3487, 0.4551, 0.2909], ["H", "2i", 0.3146, 0.7403, 0.8595], ["H", "2i", 0.4146, 0.1287, 0.3372], ["H", "2i", 0.4117, 0.2966, 0.1278], ["H", "2i", 0.4408, 0.408, 0.0254], ["H", "2i", 0.4687, 0.1877, 0.5878], ["O", "2i", 0.1346, 0.7102, 0.6263], ["O", "2i", 0.3574, 0.292, 0.7747], ["O", "2i", 0.3621, 0.0324, 0.0519], ["O", "2i", 0.4339, 0.5913, 0.5737], ["N", "2i", 0.0448, 0.2421, 0.5398], ["N", "2i", 0.1626, 0.4245, 0.4539], ["N", "2i", 0.2675, 0.0218, 0.6833], ["N", "2i", 0.3139, 0.4813, 0.5667], ["N", "2i", 0.3236, 0.0255, 0.9328], ["N", "2i", 0.3724, 0.1674, 0.9249], ["Cl", "2i", 0.09, 0.2233, 0.1422], ["Cl", "2i", 0.2276, 0.605, 0.9925]], "relaxed_in": "r²SCAN+rVV10", "starting_structure": "a measured one from the Crystallography Open Database"}, "values": {"r²SCAN_gap_without_the_coupling_eV": 2.6, "r²SCAN_gap_with_the_coupling_eV": 2.6, "valence_top_at": "zone-boundary point k = (0.5, 0, −0.5)", "conduction_bottom_at": "zone-boundary point k = (0, 0.5, −0.5)", "valence_spin_splitting_meV": 0, "valence_spin_splitting_coefficient_α_eV_Å": 0, "conduction_spin_splitting_meV": 0, "conduction_spin_splitting_coefficient_α_eV_Å": 0}, "ground_state": {"method": "r²SCAN+rVV10", "program": "dft", "energy_above_hull_meV_per_atom": 366, "magnetic_order": "none"}, "notes_on_the_results": {"notes": ["Without the coupling, the conduction edge at the zone-boundary point k = (0, 0.5, −0.5) has three levels within 186 meV. With it, the second pair of levels there lies 70 meV higher than the first, and the third 186 meV higher. The closest fit to one threefold level has a split-off energy of 2.2 meV. That doesn't count as a value, since unrelated levels can fit so small an energy by chance.", "Without the coupling, the valence edge isn't a threefold level that lies clear of the other bands, so it gets no split-off energy."]}, "run_times": {"this_property": ["r²SCAN single point, 2 runs (76 atoms): 10 s (18 k-points) and 25 s (60 k-points) on 16 vCPUs (Intel Xeon).", "r²SCAN single point with band energies, 2 runs (76 atoms, 18 k-points): 48 s (bands at 44 k-points) and 63 s (bands at 69 k-points) on 16 vCPUs (Intel Xeon).", "r²SCAN+SOC single point with band energies (76 atoms, 18 k-points, with a search for the band edges over many further k-points): 44 s on 16 vCPUs (Intel Xeon).", "Together these used 51 vCPU-minutes."]}}